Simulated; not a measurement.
{"formula": "Ni6Zn5Sn", "space_group": "Cmmm", "property": "optical response and colour of a metal", "method": {"name": "r²SCAN", "program": "dft", "known_error": "In our tests on 21 metals, its reflectance near 633 nm missed the measured one by 4 percentage points in the median, but by 19 to 28 in copper, TiN and AuAl₂, and in an earlier test by 38 in VN."}, "notes": ["The spectrum is that of independent particles, without local fields or spin–orbit coupling. The free electrons' damping isn't calculated, but taken as 0.1 eV. The transitions between bands are smeared by 0.1 eV, and their lifetimes, which would smooth peaks and dips, are left out.", "A reflectance is a flat surface's at normal incidence, and the colour is that of its mirror reflection in daylight. They and ε are means over polarisations. The film is free-standing and has that mean ε, and the sunlight is AM1.5G. The sphere is far smaller than the wavelength, and a value for a range is a mean over photon energy.", "The lowest plasmon is taken as the first energy at which ε₁ rises through zero with an ε₂ under 2, or under 5 if that zero is sharp. The strongest peak of energy loss can lie far higher. Over 8 eV ε₁ often grazes zero, so the plasmon can be many eV wide, and another zero could have counted. Its energy hasn't been tested against measurement."], "structure": {"cell": {"a": 3.849, "b": 11.555, "c": 6.587}, "sites": [["Ni", "4k", 0, 0, 0.2385], ["Ni", "8n", 0, 0.3315, 0.2408], ["Zn", "2b", 0.5, 0, 0], ["Zn", "4i", 0, 0.1666, 0], ["Zn", "4j", 0, 0.1745, 0.5], ["Sn", "2c", 0.5, 0, 0.5]], "relaxed_in": "r²SCAN", "starting_structure": "a calculated one from the Alexandria database"}, "values": {"unscreened_plasma_energy_of_free_electrons_eV": 5.76, "least_unscreened_plasma_energy_over_polarisations_eV": 5.07, "polarisation_of_plasmon_and_onset": "along c", "lowest_plasmon_eV": 14.9, "interband_onset_eV": null, "reflectance_percent": {"450 nm": 37, "550 nm": 52, "633 nm": 61, "650 nm": 62}, "permittivity_at_633_nm": {"ε1": -7.7, "ε2": 13}, "interband_ε2": {"0.5 eV": 42, "0.75 eV": 29, "1 eV": 20, "1.25 eV": 17, "1.5 eV": 18, "2 eV": 12, "3 eV": 7.6, "5 eV": 8.3}, "plasmonic_quality_−ε1/ε2_at_633_nm": 0.6, "colour_CIELAB": {"L*": 77, "a*": 3, "b*": 16, "C*": 17}, "sunlight_absorbed_by_an_opaque_piece_percent": 39, "daylight_through_a_10_nm_film_percent": 40, "width_of_hyperbolic_range_eV": 0.0, "absorption_of_a_small_sphere_in_water_um2_per_um3": {"400 to 700 nm": 23, "700 to 1350 nm": 6.0}, "mean_interband_ε2_from_800_to_2500_nm": 23}, "ground_state": {"method": "r²SCAN", "program": "dft", "energy_above_hull_meV_per_atom": 35, "magnetic_order": "none"}, "notes_on_the_results": {"notes": ["The free electrons' plasma energy is 5.76 eV (5.1 along a, 5.1 along b and 6.9 along c). The plasmon is given for light polarised along c, where the crystal conducts best. That polarisation's ε₁ first rises through zero at 3.08 eV, but with an ε₂ of 8.9 that is too damped to count as a plasmon. The lowest zero that is sharp, or has little loss, is the plasmon at 14.90 eV.", "Up to 8 eV, the mean ε₂ of the transitions between bands has a local peak of 18 at 4.1 eV. For light polarised along c, the ε₂ of the transitions between bands is already over 1 at 0.3 eV, the lowest energy that is looked at, so no onset is given. A clear window, in which it stays under 1 just above the plasmon, is looked for only where the plasmon lies under 5 eV.", "At 633 nm, by axis, ε is −5.1 + 13i along a, −5.3 + 13i along b and −13 + 13i along c. Depending on the polarisation, it reflects 56% along a, 56% along b and 71% along c, a contrast of 15 points.", "Between 0.5 and 5 eV, a small sphere of it in water absorbs with its most prominent peak at 2.64 eV, where its cross-section for each volume is 28 μm² per μm³ and ε is −2.7 + 8.2i for the polarisation that absorbs most. By 5 eV that cross-section has risen further, to 59. The sphere's plasmon needs ε₁ near −3.5 and a small ε₂.", "From 2.43 eV to 3.07 eV, ε₁ is negative for one polarisation and positive for another, and that is the widest of several such stretches. But to count as hyperbolic it has to be larger in size than ε₂ in both, and no such range is 0.05 eV wide. Within that stretch it comes nearest at 2.70 eV, where ε is 2.0 + 7.6i along a, 1.5 + 8.0i along b and −2.1 + 8.3i along c."]}, "run_times": {"this_property": ["r²SCAN single point with independent-particle optics (12 atoms, 432 k-points, 216-point k-mesh for the optics, 171 bands, k·p interpolation between the k-points): 4.5 min on 4 vCPUs (AMD EPYC)."]}}